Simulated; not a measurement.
{"formula": "BaYF5", "space_group": "P4/mmm", "property": "elastic stiffness", "method": {"name": "r²SCAN, from the stresses under strains of about 1% with the atoms relaxed, at 0 K", "program": "dft", "known_error": "In our tests of r²SCAN on semiconductors and insulators without moments, the bulk modulus was typically 6% from the measured one (167 crystals), and the shear modulus 4%, mostly too high (57)."}, "notes": ["The constants are the independent ones, in Voigt's notation, with x along a and y in the plane of a and b.", "The first three moduli are a polycrystal's, as Hill's means of Reuss's and Voigt's bounds, and they give the sound speeds and the Debye temperature. The hydrostatic bulk modulus is a single crystal's, in the limit of zero pressure. The minimum conductivity is Cahill's estimate of what vibrations alone would carry in the same solid fully disordered, at high temperature, and isn't the crystal's.", "An elastically stable crystal can still have unstable vibrations.", "The remaining notes are on the crystal's structure and ground state.", "The gap of a halide in r²SCAN is typically 25 to 35% too narrow, by our tests."], "structure": {"cell": {"a": 3.859, "c": 6.629}, "sites": [["Ba", "1a", 0, 0, 0], ["Y", "1d", 0.5, 0.5, 0.5], ["F", "1c", 0.5, 0.5, 0], ["F", "4i", 0, 0.5, 0.3132]], "relaxed_in": "r²SCAN", "starting_structure": "a calculated one from the Alexandria database"}, "values": {"bulk_modulus_GPa": 95.3, "shear_modulus_GPa": 50.3, "young_modulus_GPa": 128, "poisson_ratio": 0.28, "elastically_stable": true, "elastic_constants_GPa": {"C11": 188, "C12": 66.8, "C13": 59.0, "C33": 129, "C44": 46.9, "C66": 53.5}, "density_g_per_cm3": 5.4, "hydrostatic_bulk_modulus_GPa": 93.6, "bulk_modulus_bounds_GPa": [93.6, 97.1], "shear_modulus_bounds_GPa": [49.8, 50.7], "universal_anisotropy_index": 0.13, "bulk_over_shear_modulus": 1.9, "young_moduli_along_x_y_z_GPa": [151, 151, 102], "linear_compressibilities_along_x_y_z_per_TPa": [2.71, 2.71, 5.27], "longitudinal_sound_speed_km_per_s": 5.48, "transverse_sound_speed_km_per_s": 3.05, "mean_sound_speed_km_per_s": 3.4, "debye_temperature_K": 419, "minimum_lattice_thermal_conductivity_W_per_m_K": 1.1}, "ground_state": {"method": "r²SCAN", "program": "dft", "energy_above_hull_meV_per_atom": 31, "magnetic_order": "none"}, "notes_on_the_results": {"notes": ["The remaining notes are on the crystal's structure and ground state.", "Another structure of this formula, one from the Materials Project in space group C2/c, lies 23 meV per atom below the crystal."]}, "run_times": {"this_property": ["r²SCAN relaxation in a fixed cell for the elastic constants, 4 runs (7 atoms, 192 k-points, 3 steps): 15 to 19 s each on 4 vCPUs (Intel Xeon), summing to 69 s."]}}